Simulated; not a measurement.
{"formula": "CaPt3Si2", "space_group": "C2/m", "property": "relaxed structure and formation energy", "method": {"name": "r²SCAN", "program": "our DFT code", "known_error": "On alloys and other crystals with few anions or none in our tests, it missed measured formation enthalpies by 0.05 eV per atom and volumes by 1.5% on average. Its competing phases and elements may have used any of our builds. Put on one zero, their energies agreed within 0.13 meV per atom in nine of ten, but about one magnetic run in fifty ended in another state."}, "notes": ["A learned potential took the relaxation's first steps, and DFT finished it. No distortion of lower symmetry was looked for, except any that an order of spins or orbitals brings, so the crystal may be unstable against one.", "The values with spin–orbit coupling rest on a further run, with no atom moved. All the others leave it out. In our tests on six compounds, our DFT code and VASP differed by 0.01 eV per atom on average in the coupling's effect on the formation energy.", "The hull is built from a list of measured and predicted phases of these elements, in the same method. Most of those were relaxed by a learned potential and then loosely by DFT, which in a few left the potential's cell as it was.", "In our tests the cohesive energies of 22 transition metals missed by 0.4 eV per atom on average, and a compound carries its elements' errors in proportion.", "The states at the Fermi level are averaged over about 0.1 eV.", "A label such as Pt1 counts that element's sites, in the structure's order.", "The formation energy is relative to fcc Ca, fcc Pt and diamond Si."], "values": {"formation_energy_eV_per_atom": -0.953, "energy_above_hull_meV_per_atom": 36, "cohesive_energy_eV_per_atom": 5.7, "band_gap_eV": 0.0, "states_at_fermi_level_per_eV_per_atom": 0.28, "unenhanced_sommerfeld_coefficient_mJ_per_K2_per_mol_of_atoms": 0.67, "density_g_per_cm3": 10.85, "volume_Å3_per_atom": 17.39, "magnetic_order": "none", "formation_energy_with_spin_orbit_eV_per_atom": -0.925, "band_gap_with_spin_orbit_eV": 0.0, "states_at_fermi_level_with_spin_orbit_per_eV_per_atom": 0.31, "dimensions_of_bonding": 3, "is_polar": false, "nearest_neighbours_Å": {"Si–Si": 2.35, "Pt–Si": 2.39, "Ca–Pt": 2.97}, "neighbours": {"Ca": "7 Pt at 2.97 to 3.26 Å and 7 Si at 3.17 to 3.45 Å", "Pt1": "4 Si (2 at 2.39, 1 at 2.44 and 1 at 2.99 Å), 5 Pt (2 at 2.84, 2 at 2.88 and 1 at 2.94 Å) and 2 Ca at 3.25 and 3.26 Å", "Pt2": "4 Si (1 at 2.40, 1 at 2.41 and 2 at 2.65 Å), 5 Pt (3 at 2.84 and 2 at 2.88 Å) and 2 Ca at 3.24 Å", "Pt3": "3 Si at 2.39 Å, 3 Pt at 2.84 Å and 3 Ca (1 at 2.97 and 2 at 3.21 Å)", "Si1": "7 Pt (6 at 2.39 to 2.65 and 1 at 2.99 Å) and 3 Ca (2 at 3.27 and 1 at 3.45 Å)", "Si2": "1 Si at 2.35 Å, 4 Pt (3 at 2.39 and 1 at 2.41 Å) and 4 Ca (2 at 3.17 and 2 at 3.22 Å)"}, "shortest_distances_of_other_pairs_Å": {"Ca–Ca": 3.87}, "lowest_mixture_of_other_formulas": [{"formula": "CaPt2Si2", "space_group": "P4/nmm", "share_of_atoms": 0.441, "formation_energy_eV_per_atom": -1.013, "structure_is_by_analogy": true}, {"formula": "Ca3Pt23Si11", "space_group": "Fm-3m", "share_of_atoms": 0.363, "formation_energy_eV_per_atom": -0.909, "structure_is_by_analogy": true}, {"formula": "CaPt2Si", "space_group": "Cmcm", "share_of_atoms": 0.196, "formation_energy_eV_per_atom": -1.082, "structure_is_from": "our own calculations"}], "energy_above_that_mixture_meV_per_atom": 36}, "structure": {"cell": {"a": 14.578, "b": 4.072, "c": 7.647, "beta": 113.18}, "sites": [["Ca", "4i", 0.16, 0, 0.0786], ["Pt", "4i", 0.0269, 0, 0.3337], ["Pt", "4i", 0.3222, 0, 0.5806], ["Pt", "4i", 0.3814, 0, 0.2682], ["Si", "4i", 0.1714, 0, 0.6367], ["Si", "4i", 0.4846, 0, 0.8372]], "relaxed_in": "r²SCAN", "before_relaxation": {"source": "a calculated one from the Alexandria database", "space_group": "C2/m", "cell": {"a": 14.805, "b": 4.085, "c": 7.667, "beta": 113.59}, "sites": [["Ca", "4i", 0.1604, 0, 0.0795], ["Pt", "4i", 0.0276, 0, 0.3349], ["Pt", "4i", 0.3217, 0, 0.5814], ["Pt", "4i", 0.3821, 0, 0.2684], ["Si", "4i", 0.1729, 0, 0.6396], ["Si", "4i", 0.4846, 0, 0.8375]]}}, "notes_on_the_results": {"notes": ["Another structure of this formula, one built by analogy with a form of YPt₃Si₂, in space group C2/m too but with its atoms arranged differently, lies 36 meV per atom below the crystal. That structure has a formation energy of −0.988 eV per atom and 16.8 Å³ per atom, and is listed with 18 atoms in its primitive cell. On its own mesh of k-points, that structure's gap is zero in r²SCAN.", "The relaxed crystal is itself among the listed phases, one from Alexandria.", "No lower state came from starting with parallel spins.", "Its electrons could fill whole bands, but these overlap the next by at least 1.55 eV."]}, "run_times": {"relaxation_and_ground_state": ["The learned potential PET-MAD, first guess at the structure, which DFT may not use (12 atoms): 9 s on 4 vCPUs (AMD EPYC).", "Our DFT code, r²SCAN single point, 3 runs (12 atoms): from 12 s (48 k-points, spin-polarised) to 31 s (200 k-points, spin-polarised, light settings) on 4 vCPUs (Intel Xeon), summing to 67 s.", "Our DFT code, r²SCAN single point, 2 runs (12 atoms): 13 s (200 k-points, spin-polarised, light settings) and 14 s (480 k-points) on 16 vCPUs.", "Our DFT code, r²SCAN relaxation (12 atoms, 200 k-points, 7 steps): 28 s on 4 vCPUs (Intel Xeon 6975P-C).", "Our DFT code, r²SCAN relaxation (12 atoms, 480 k-points, 6 steps): 26 s on 16 vCPUs (AMD EPYC).", "Our DFT code, r²SCAN single point with band energies (12 atoms, 200 k-points, bands at 333 k-points): 39 s on 4 vCPUs (Intel Xeon 6975P-C).", "Our DFT code, r²SCAN single point with density of states (12 atoms, 108 k-points, 864-point k-mesh for the density of states): 19 s on 4 vCPUs (AMD EPYC).", "Our DFT code, r²SCAN+SOC single point with density of states (12 atoms, 108 k-points, 864-point k-mesh for the density of states): 35 s on 16 vCPUs (AMD EPYC).", "Together these used 34 vCPU-minutes."]}}